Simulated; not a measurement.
{"formula": "Sc4Co3Sb4", "space_group": "Pm", "property": "relaxed structure and formation energy", "method": {"name": "r²SCAN", "program": "dft", "known_error": "On magnetic metals in our tests, it missed measured formation enthalpies by 0.08 eV per atom and volumes by 2% on average. Its competing phases and elements may have used any of our builds. Put on one zero, their energies agreed within 0.13 meV per atom in nine of ten, but about one magnetic run in fifty ended in another state."}, "notes": ["A learned potential took the relaxation's first steps, and DFT finished it. No distortion of lower symmetry was looked for, except any that an order of spins or orbitals brings, so the crystal may be unstable against one.", "The values with spin–orbit coupling rest on a further run, with no atom moved and the spins started along c. All the others leave it out.", "The hull is built from a list of measured and predicted phases of these elements, in the same method. Most of those were relaxed by a learned potential and then loosely by DFT, which in a few left the potential's cell as it was.", "In our tests the cohesive energies of 22 transition metals missed by 0.4 eV per atom on average, and a compound carries its elements' errors in proportion.", "The states at the Fermi level are averaged over about 0.1 eV.", "A label such as Sc1 counts that element's sites, in the structure's order.", "The formation energy is relative to hcp Sc (ferromagnetic in r²SCAN, unlike the real metal; the moments lower that metal by about 40 meV per Sc atom), ferromagnetic fcc Co (lower in r²SCAN than its usual form) and rhombohedral Sb.", "Our list of phases has no other structure of this formula, so none was compared.", "The relaxed crystal is itself among the listed phases, one from the Materials Project.", "r²SCAN puts the magnetic metals Cr, Fe and Co too low in energy beside many of their compounds, so one that has been made can seem unstable, most of all where that element is among its competing phases. In our tests, the formation energies of CoSb, Co₂P, Zr₂Co, HfCo₂, FeGe, FeSi and Cr₃Si lay about 0.1 to 0.2 eV per atom above measured ones, but those of Pt's alloys with Cr or Fe (CrPt₃, FePt, FePt₃ and Fe₃Pt) lay about as far below.", "r²SCAN can give a metal moments that are too large, or that the real one lacks, and can choose the wrong order."], "structure": {"cell": {"a": 6.907, "b": 4.286, "c": 7.28, "beta": 90.41}, "sites": [["Sc", "1a", 0, 0, 0], ["Sc", "1a", 0.4929, 0, 0.9455], ["Sc", "1b", 0.0035, 0.5, 0.4557], ["Sc", "1b", 0.5052, 0.5, 0.5018], ["Co", "1a", 0.1472, 0, 0.6572], ["Co", "1a", 0.6396, 0, 0.2951], ["Co", "1b", 0.3618, 0.5, 0.1545], ["Sb", "1a", 0.2661, 0, 0.3234], ["Sb", "1a", 0.7739, 0, 0.6363], ["Sb", "1b", 0.2364, 0.5, 0.818], ["Sb", "1b", 0.7405, 0.5, 0.1273]], "relaxed_in": "r²SCAN", "before_relaxation": {"source": "a calculated one from the Alexandria database", "space_group": "Pm", "cell": {"a": 6.876, "b": 4.29, "c": 7.305, "beta": 90.42}, "sites": [["Sc", "1a", 0, 0, 0], ["Sc", "1a", 0.4895, 0, 0.9387], ["Sc", "1b", 0.0014, 0.5, 0.4475], ["Sc", "1b", 0.5037, 0.5, 0.5035], ["Co", "1a", 0.1492, 0, 0.6516], ["Co", "1a", 0.6436, 0, 0.2896], ["Co", "1b", 0.3571, 0.5, 0.1519], ["Sb", "1a", 0.2679, 0, 0.3209], ["Sb", "1a", 0.7755, 0, 0.633], ["Sb", "1b", 0.2302, 0.5, 0.816], ["Sb", "1b", 0.7353, 0.5, 0.1205]]}}, "values": {"formation_energy_eV_per_atom": -0.717, "energy_above_hull_meV_per_atom": 98, "cohesive_energy_eV_per_atom": 4.4, "band_gap_eV": 0.0, "states_at_fermi_level_per_eV_per_atom": 0.31, "unenhanced_sommerfeld_coefficient_mJ_per_K2_per_mol_of_atoms": 0.73, "density_g_per_cm3": 6.5, "volume_Å3_per_atom": 19.59, "magnetic_order": "ferromagnetic", "kind_of_order_is_decided_in_this_method": true, "net_moment_μB_per_formula_unit": 2.84, "formation_energy_with_spin_orbit_eV_per_atom": -0.716, "band_gap_with_spin_orbit_eV": 0.0, "states_at_fermi_level_with_spin_orbit_per_eV_per_atom": 0.31, "dimensions_of_bonding": 3, "is_polar": true, "nearest_neighbours_Å": {"Co–Sb": 2.52, "Sc–Co": 2.7}, "neighbours": {"Sc1": "4 Co (1 at 2.70, 1 at 3.30 and 2 at 3.47 Å), 6 Sb at 2.95 to 3.06 Å and 2 Sc at 3.43 and 3.52 Å", "Sc2": "4 Co (1 at 2.73, 2 at 2.78 and 1 at 3.17 Å), 6 Sb at 2.93 to 3.18 Å and 2 Sc at 3.43 and 3.52 Å", "Sc3": "5 Co (2 at 2.78, 1 at 3.32 and 2 at 3.50 Å), 6 Sb at 2.97 to 3.08 Å and 2 Sc at 3.46 and 3.48 Å", "Sc4": "5 Co (1 at 2.71, 2 at 2.78 and 2 at 3.47 Å), 6 Sb at 2.97 to 3.18 Å and 2 Sc at 3.46 and 3.48 Å", "Co1": "4 Sb (2 at 2.52, 1 at 2.57 and 1 at 2.58 Å) and 6 Sc (3 at 2.70 to 2.78 and 3 at 3.17 to 3.47 Å)", "Co2": "4 Sb (2 at 2.57, 1 at 2.59 and 1 at 2.65 Å), 6 Sc (3 at 2.73 to 2.78 and 3 at 3.30 to 3.50 Å) and 2 Co at 3.05 Å", "Co3": "4 Sb (2 at 2.56, 1 at 2.59 and 1 at 2.62 Å), 4 Sc (1 at 2.71, 2 at 2.78 and 1 at 3.32 Å) and 2 Co at 3.05 Å", "Sb1": "4 Co (2 at 2.56, 1 at 2.57 and 1 at 2.59 Å) and 6 Sc at 2.97 to 3.18 Å", "Sb2": "2 Co at 2.58 and 2.65 Å (113° apart) and 6 Sc (3 at 2.98, 2 at 2.99 and 1 at 3.06 Å)", "Sb3": "3 Co (2 at 2.52 and 1 at 2.59 Å) and 6 Sc at 2.93 to 3.08 Å", "Sb4": "3 Co (2 at 2.57 and 1 at 2.62 Å) and 6 Sc at 2.95 to 3.18 Å"}, "lowest_mixture_of_other_formulas": [{"formula": "ScSb", "space_group": "Fm-3m", "share_of_atoms": 0.727, "formation_energy_eV_per_atom": -1.121, "structure_is_from": "the Materials Project"}, {"formula": "Co", "share_of_atoms": 0.273}], "energy_above_that_mixture_meV_per_atom": 98}, "run_times": {"relaxation_and_ground_state": ["The learned potential PET-OMat, first guess at the structure, which DFT may not use (11 atoms): 10 s on 4 vCPUs (AMD EPYC).", "r²SCAN single point, 2 runs (11 atoms): 23 s (48 k-points, spin-polarised) and 34 s (216 k-points, light settings) on 4 vCPUs (AMD EPYC).", "r²SCAN single point, 32 runs (spin-polarised): from 19 s (11 atoms, 216 k-points, light settings) to 5.8 min (22 atoms, 108 k-points, light settings) on 16 vCPUs, summing to 43 min.", "r²SCAN relaxation, 2 runs (spin-polarised): 49 s (11 atoms, 180 k-points, 6 steps) and 1.7 min (22 atoms, 100 k-points, 5 steps) on 16 vCPUs (AMD EPYC).", "r²SCAN single point with band energies (11 atoms, 432 k-points, bands at 294 k-points, spin-polarised): 72 s on 16 vCPUs (AMD EPYC).", "r²SCAN single point with density of states (11 atoms, 105 k-points, 840-point k-mesh for the density of states, spin-polarised): 43 s on 16 vCPUs (AMD EPYC).", "r²SCAN+SOC single point with density of states (11 atoms, 105 k-points, 840-point k-mesh for the density of states): 2.5 min on 16 vCPUs (AMD EPYC).", "Together these used 13 vCPU-hours."]}}